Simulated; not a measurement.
{"formula": "LaGaO3", "space_group": "R-3c", "property": "point defect", "of": {"defect": "La on Ga's site"}, "method": {"name": "HSE06 supercell at one k-point, with the atoms held where r²SCAN left them after a search in PBEsol, and corrected for its size", "program": "VASP 6.6.1, with our DFT code for the band gap and the permittivities, and pydefect 0.10.1 for the correction", "known_error": "This sort of defect wasn't checked systematically, but donors' levels deeper than 0.1 eV were 0.3 eV from measured ones on average, and anion vacancies' 0.5 eV; it binds localised holes less deeply than our study in r²SCAN, by up to 2 eV in the widest gaps."}, "notes": ["Charges from +2 to −2 were calculated, in a supercell of 60 atoms whose images lie 9.5 Å apart. There, at one mean-value k-point, away from Γ, VASP relaxed 16 defect structures with PBEsol, and then, with r²SCAN, the best at each charge that the defect held. A relaxation stops, often at its first step in the second functional, once it is predicted to gain under 4 meV more in the first or 8 meV in the second, and that gain is counted. One that runs out of steps may have up to 50 meV left. The size correction (after Kumagai and Oba) uses a static permittivity of 25 to 42 by axis.", "An electron that might trap itself beside it wasn't sought. This La has no valence electron left to give once the defect's charge is 0, so at +2 the further holes are on the host's atoms, some of which may have formed a new bond. Only the nearest neighbours are listed, so longer bonds may be left out.", "The remaining notes are on the crystal's structure and ground state.", "The gap in r²SCAN is typically 20 to 30% too narrow, by our tests."], "caution": "Some of these results are doubtful; see the notes after them.", "values": {"host_band_gap_eV": 5.47, "stable_charges": [2, 1, 0, -1], "transition_levels": [{"charges": "+2/+1", "above_valence_band_eV": 0.44, "below_conduction_band_eV": 5.03}, {"charges": "+1/0", "above_valence_band_eV": 0.71, "below_conduction_band_eV": 4.77}, {"charges": "0/-1", "above_valence_band_eV": 5.42, "below_conduction_band_eV": 0.05}]}, "structure": {"cell": {"a": 5.531, "c": 13.351}, "sites": [["La", "6a", 0, 0, 0.25], ["Ga", "6b", 0, 0, 0], ["O", "18e", 0.4389, 0, 0.25]], "relaxed_in": "r²SCAN", "starting_structure": "a calculated one from the Materials Project"}, "ground_state": {"method": "r²SCAN", "program": "our DFT code", "energy_above_hull_meV_per_atom": 0, "magnetic_order": "none"}, "notes_on_the_results": {"notes": ["VASP then ran HSE06 on five of the defect's structures and on the perfect cell, with the atoms held. Those are the states that were stable in r²SCAN or might become so, and the hybrid hasn't tested any other charge. The valence-band top is the perfect cell's highest level, moved by r²SCAN's step from its k-point to the true top, and the gap of 5.5 eV is HSE06's by our DFT code.", "As the Fermi level rises through the gap, the defect's charge goes from +2 to +1, then 0, then −1. (+2/+1) lies 0.44 eV above the valence-band top and 5.03 eV below the conduction-band bottom. (+1/0) lies 0.71 eV above the valence-band top and 4.77 eV below the conduction-band bottom. (0/−1) lies 5.42 eV above the valence-band top and 0.05 eV below the conduction-band bottom.", "Counting from the valence-band top, the study from r²SCAN's energies, in the same gap, has (+2/+1) unsettled at 0.10 eV; (+1/0) at 1.03 eV; (0/−1) at 5.29 eV. That study's energy at a charge of +1 isn't plain r²SCAN's, whose self-interaction tends to spread a carrier. The trapped hole's energy is taken from its orbital, as calculated in the same structure without that carrier.", "At a charge of 0, it has 6 O at 2.21 to 2.28 Å, where Ga had 6 O at 1.98 Å. At a charge of −1, with one unpaired electron and 81% of the atoms' spin on three La, it has 6 O at 2.23 to 2.34 Å, where Ga had 6 O at 1.98 Å, and lies 0.4 Å off the site, and one O atom has moved 0.8 Å off its site. At a charge of +1, with one unpaired electron and 84% of the atoms' spin on two O, it has 6 O at 2.21 to 2.35 Å, where Ga had 6 O at 1.98 Å, and lies 0.3 Å off the site, and one O atom has moved 0.8 Å away from the defect's site. At a charge of +2, it has 6 O at 2.19 to 2.35 Å, where Ga had 6 O at 1.98 Å, and lies 0.4 Å off the site, and one O atom has moved 2.0 Å off its site.", "At a charge of +2, HSE06 leaves a force of 0.7 eV/Å, net of any in the perfect cell, on an atom, so that state might gain up to some tenths of an eV by relaxing. With self-interaction taken out, the study in r²SCAN traps a hole 1.03 eV from the valence-band top, at a charge of +1. Methods can differ by half an eV or more on such a carrier, even on one structure.", "Where La has a partly filled d or f shell, its levels are less sure, since its structures and spins are r²SCAN's, and a hybrid too can misplace such a shell. Much of the conduction-band bottom lies on La, whose 4f levels r²SCAN misplaces, so the defect's levels are less sure than usual.", "The level (0/−1) lies so near the conduction-band bottom that the charge −1 may not be stable. In the study in r²SCAN, the last hole at a charge of +2 is bound hardly more deeply, if at all, than one that traps itself in the perfect crystal, which gains 0.34 eV with its self-interaction avoided. So it may belong or pass to the host, and that charge may not be stable. HSE06 often makes so wide a gap too narrow, by a few tenths of an eV or, in the widest, by over 2 eV, so levels may lie further from one edge or both than is given, and one just inside the true gap may be missed.", "Another form of this crystal is 1 meV per atom lower, so this one may be unstable to a distortion that this supercell can't hold."]}, "run_times": {"this_property": ["Our DFT code, r²SCAN single point (10 atoms, 80 k-points): 5 s on 4 vCPUs (AMD EPYC).", "Our DFT code, HSE06 single point with band energies (10 atoms, 50 k-points, bands at 1 k-point): 29 s on 16 vCPUs (AMD EPYC).", "Our DFT code, r²SCAN single point with band energies (10 atoms, 243 k-points, bands at 4 k-points): 6 s on 4 vCPUs (AMD EPYC).", "Our DFT code, r²SCAN DFPT Γ-point phonons, permittivity and Born charges with their ground state (10 atoms, 80 k-points, further k-points of its own for the field's response): 20 s on 16 vCPUs (AMD EPYC).", "pydefect, finite-size charge corrections, 28 runs: 1 to 4 s each on 4 vCPUs, summing to 65 s.", "Its runs, timed or not, include those on the perfect crystal, and the semilocal search for the defect's structures."]}}